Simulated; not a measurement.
{"series": "Reduction of Mo(IV) with 1 × L, at a net charge of 0, to Mo(III), with a proton for each electron", "what_changes": "the ligand L", "about": "These values are gathered from the members' own records, and the series may have further members that aren't given here. A pair of members is compared in the methods that have both. The methods disagree on it if two put it in opposite orders, each by more than any stated margin, and it's otherwise too close to tell if one is within that margin. Signs are counted likewise. A percentage is null where the mean size is within the margin. Agreement between methods doesn't show that they're right.", "quantities": [{"quantity": "standard potential against the hydrogen electrode, in V, with 12 outer waters", "methods_and_checks": ["Single points in def2-TZVPD and SMD water, with any CCSD(T) in a local approximation (DLPNO) and near its basis limit, on B3LYP-D4's structures and vibrations of the lowest forms that a learned potential proposed, at 25 °C. Any CCSD(T) has ωB97M-V's outer waters. All methods share their arrangements, which scatter by about 6 kJ/mol a solute, so small differences between members may be chance. Against 76 potentials that were measured, or follow from measured constants, ωB97M-V's values with 12 outer waters were 0.20 V off on average (34% of their mean size), with a mean error of +0.12. The other methods' average misses were: PBE0-D3(BJ) 0.19, r²SCAN-D4 0.31, CCSD(T) 0.08 (on 12). Between like-charged cases that differ only in the ion or the ligand, the 104 changes were off by 35% of their measured mean size, and 96% of the 83 of 0.2 V or more had the right sign. Within one oxidation state, the 46 changes were off by 14% of their measured mean size, and 100% of the 35 of 0.2 V or more had the right sign. The check of ωB97M-V, whose marks were 0.3 V, 50% and 85%, was passed."], "members": [{"member": "chloride", "note": "[MoCl(OH)₃(H₂O)₂] + H⁺ + e⁻ ⇌ [MoCl(OH)₂(H₂O)₃].", "ωB97M-V": 0.01, "PBE0-D3(BJ)": -0.04, "r²SCAN-D4": -0.33}, {"member": "fluoride", "note": "[MoF(OH)₃(H₂O)₂] + H⁺ + e⁻ ⇌ [MoF(OH)₂(H₂O)₃].", "ωB97M-V": 0.07, "PBE0-D3(BJ)": 0.0, "r²SCAN-D4": -0.3}], "agreement": {"margin": 0.05, "all methods": {"on_each_member's_sign": {"agree": 0, "disagree": 1, "too_close_to_tell": 1}, "on_each_pair's_order": {"agree": 0, "disagree": 0, "too_close_to_tell": 1}}, "PBE0-D3(BJ) against ωB97M-V": {"on_each_member's_sign": {"agree": 0, "disagree": 0, "too_close_to_tell": 2}, "on_each_pair's_order": {"agree": 0, "disagree": 0, "too_close_to_tell": 1}, "mean_difference": -0.06, "mean_absolute_difference_as_percent_of_the_mean_size": null, "mean_absolute_difference_in_changes_between_members_as_percent_of_their_mean_size": 33.3}, "r²SCAN-D4 against ωB97M-V": {"on_each_member's_sign": {"agree": 0, "disagree": 1, "too_close_to_tell": 1}, "on_each_pair's_order": {"agree": 0, "disagree": 0, "too_close_to_tell": 1}, "mean_difference": -0.355, "mean_absolute_difference_as_percent_of_the_mean_size": null, "mean_absolute_difference_in_changes_between_members_as_percent_of_their_mean_size": 50.0}}}, {"quantity": "standard potential against the hydrogen electrode, in V, with no outer waters", "methods_and_checks": ["Single points in def2-TZVPD and SMD water, with any CCSD(T) in a local approximation (DLPNO) and near its basis limit, on B3LYP-D4's structures and vibrations of the lowest forms that a learned potential proposed, at 25 °C. Each species' form was chosen by ωB97M-V, allowing for outer waters, and so needn't be its lowest without them, or in another method. Against 76 potentials that were measured, or follow from measured constants, ωB97M-V's values with no outer waters were 0.47 V off on average (83% of their mean size), with a mean error of +0.43. The other methods' average misses were: PBE0-D3(BJ) 0.36, r²SCAN-D4 0.27, LC-ωPBE-D3(BJ) 0.44, CCSD(T) 0.29 (on 12). Between like-charged cases that differ only in the ion or the ligand, the 104 changes were off by 29% of their measured mean size, and 99% of the 83 of 0.2 V or more had the right sign. Within one oxidation state, the 46 changes were off by 18% of their measured mean size, and 100% of the 35 of 0.2 V or more had the right sign. The check of ωB97M-V, whose marks were 0.3 V, 50% and 85%, was missed."], "members": [{"member": "chloride", "note": "[MoCl(OH)₃(H₂O)₂] + H⁺ + e⁻ ⇌ [MoCl(OH)₂(H₂O)₃].", "ωB97M-V": -0.26, "PBE0-D3(BJ)": -0.38, "r²SCAN-D4": -0.66, "LC-ωPBE-D3(BJ)": -0.22}, {"member": "fluoride", "note": "[MoF(OH)₃(H₂O)₂] + H⁺ + e⁻ ⇌ [MoF(OH)₂(H₂O)₃].", "ωB97M-V": -0.26, "PBE0-D3(BJ)": -0.37, "r²SCAN-D4": -0.65, "LC-ωPBE-D3(BJ)": -0.21}], "agreement": {"margin": 0.05, "all methods": {"on_each_member's_sign": {"agree": 2, "disagree": 0}, "on_each_pair's_order": {"agree": 0, "disagree": 0, "too_close_to_tell": 1}}, "PBE0-D3(BJ) against ωB97M-V": {"on_each_member's_sign": {"agree": 2, "disagree": 0}, "on_each_pair's_order": {"agree": 0, "disagree": 0, "too_close_to_tell": 1}, "mean_difference": -0.115, "mean_absolute_difference_as_percent_of_the_mean_size": 44.2, "mean_absolute_difference_in_changes_between_members_as_percent_of_their_mean_size": null}, "r²SCAN-D4 against ωB97M-V": {"on_each_member's_sign": {"agree": 2, "disagree": 0}, "on_each_pair's_order": {"agree": 0, "disagree": 0, "too_close_to_tell": 1}, "mean_difference": -0.395, "mean_absolute_difference_as_percent_of_the_mean_size": 151.9, "mean_absolute_difference_in_changes_between_members_as_percent_of_their_mean_size": null}, "LC-ωPBE-D3(BJ) against ωB97M-V": {"on_each_member's_sign": {"agree": 2, "disagree": 0}, "on_each_pair's_order": {"agree": 0, "disagree": 0, "too_close_to_tell": 1}, "mean_difference": 0.045, "mean_absolute_difference_as_percent_of_the_mean_size": 17.3, "mean_absolute_difference_in_changes_between_members_as_percent_of_their_mean_size": null}}}]}